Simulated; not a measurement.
{"formula": "La3YAu2", "space_group": "Pmc2_1", "property": "relaxed structure and formation energy", "method": {"name": "r²SCAN", "program": "our DFT code", "known_error": "On alloys and other crystals with few anions or none in our tests, it missed measured formation enthalpies by 0.05 eV per atom and volumes by 1.5% on average. Its competing phases and elements may have used any of our builds. Put on one zero, their energies agreed within 0.13 meV per atom in nine of ten, but about one magnetic run in fifty ended in another state."}, "notes": ["The values with spin–orbit coupling rest on a further run, with no atom moved. All the others leave it out. In our tests on six compounds, our DFT code and VASP differed by 0.01 eV per atom on average in the coupling's effect on the formation energy.", "The hull is built from a list of measured and predicted phases of these elements, in the same method. Most of those were relaxed by a learned potential and then loosely by DFT, which in a few left the potential's cell as it was.", "In our tests the cohesive energies of 22 transition metals missed by 0.4 eV per atom on average, and a compound carries its elements' errors in proportion.", "The states at the Fermi level are averaged over about 0.1 eV.", "A label such as La1 counts that element's sites, in the structure's order.", "The formation energy is relative to double hcp La, hcp Y (ferromagnetic in r²SCAN, unlike the real metal; the moments lower that metal by about 40 meV per Y atom) and fcc Au.", "Our list of phases has no other structure of this formula, so none was compared."], "values": {"formation_energy_eV_per_atom": -0.629, "energy_above_hull_meV_per_atom": 22, "cohesive_energy_eV_per_atom": 4.42, "band_gap_eV": 0.0, "states_at_fermi_level_per_eV_per_atom": 0.84, "unenhanced_sommerfeld_coefficient_mJ_per_K2_per_mol_of_atoms": 1.97, "density_g_per_cm3": 8.41, "volume_Å3_per_atom": 29.59, "magnetic_order": "none", "formation_energy_with_spin_orbit_eV_per_atom": -0.658, "band_gap_with_spin_orbit_eV": 0.0, "states_at_fermi_level_with_spin_orbit_per_eV_per_atom": 0.84, "dimensions_of_bonding": 3, "is_polar": true, "nearest_neighbours_Å": {"La–Au": 2.98, "Y–Au": 2.99}, "neighbours": {"La1": "3 Au (1 at 3.05 and 2 at 3.18 Å) and 7 La at 3.52 to 3.96 Å", "La2": "4 Au (1 at 2.98, 1 at 3.08 and 2 at 3.18 Å), 3 La (1 at 3.52 and 2 at 3.78 Å) and 4 Y (2 at 3.60 and 2 at 3.69 Å)", "La3": "4 Au (1 at 3.07, 1 at 3.13 and 2 at 3.27 Å), 1 Y at 3.57 Å and 6 La (2 at 3.64, 2 at 3.68 and 2 at 3.78 Å)", "Y": "5 Au (1 at 2.99, 2 at 3.15 and 2 at 3.85 Å) and 5 La (1 at 3.57, 2 at 3.60 and 2 at 3.69 Å)", "Au1": "5 La at 2.98 to 3.27 Å and 4 Y (2 at 3.15 and 2 at 3.85 Å)", "Au2": "1 Y at 2.99 Å and 6 La (1 at 3.07, 1 at 3.13 and 4 at 3.18 Å)"}, "shortest_distances_of_other_pairs_Å": {"Y–Y": 3.9}, "lowest_mixture_of_other_formulas": [{"formula": "La2Au", "space_group": "Pnma", "share_of_atoms": 0.75, "formation_energy_eV_per_atom": -0.632, "structure_is_from": "the Materials Project"}, {"formula": "Y2Au", "space_group": "Pnma", "share_of_atoms": 0.25, "formation_energy_eV_per_atom": -0.709, "structure_is_from": "the Materials Project"}], "energy_above_that_mixture_meV_per_atom": 22}, "structure": {"cell": {"a": 5.153, "b": 9.466, "c": 7.279}, "sites": [["La", "2a", 0, 0.082, 0], ["La", "2a", 0, 0.3378, 0.3512], ["La", "2b", 0.5, 0.1615, 0.655], ["Y", "2b", 0.5, 0.4255, 0.006], ["Au", "2a", 0, 0.3535, 0.7742], ["Au", "2b", 0.5, 0.163, 0.2337]], "relaxed_in": "r²SCAN", "before_relaxation": {"source": "a calculated one from the Alexandria database", "space_group": "Pmc2_1", "cell": {"a": 5.169, "b": 9.471, "c": 7.27}, "sites": [["La", "2a", 0, 0.0784, 0], ["La", "2a", 0, 0.336, 0.3502], ["La", "2b", 0.5, 0.1639, 0.659], ["Y", "2b", 0.5, 0.4292, 0.0097], ["Au", "2a", 0, 0.3535, 0.7755], ["Au", "2b", 0.5, 0.1614, 0.2346]]}}, "notes_on_the_results": {"notes": ["DFT reaches this structure both by itself and after a learned potential has taken the relaxation's first steps. No distortion of lower symmetry was looked for, except any that an order of spins or orbitals brings, so the crystal may be unstable against one.", "No lower state came from starting with parallel or opposed spins."]}, "run_times": {"relaxation_and_ground_state": ["The learned potential PET-MAD, first guess at the structure, which DFT may not use (12 atoms): 17 s on 4 vCPUs (AMD EPYC).", "Our DFT code, r²SCAN single point, 14 runs (12 atoms): from 24 s (96 k-points, light settings) to 89 s (96 k-points, spin-polarised, light settings) on 4 vCPUs (AMD EPYC), summing to 15 min.", "Our DFT code, r²SCAN single point, 9 runs (12 atoms): from 18 s to 25 s (both of those: 96 k-points, spin-polarised, light settings) on 16 vCPUs (AMD EPYC), summing to 3.4 min.", "Our DFT code, r²SCAN relaxation, 2 runs (12 atoms): 14 s (54 k-points, 4 steps) and 31 s (120 k-points, 7 steps) on 16 vCPUs (AMD EPYC).", "Our DFT code, r²SCAN single point with band energies (12 atoms, 120 k-points, bands at 137 k-points): 34 s on 16 vCPUs (AMD EPYC).", "Our DFT code, r²SCAN single point with density of states (12 atoms, 64 k-points, 512-point k-mesh for the density of states): 18 s on 16 vCPUs (AMD EPYC).", "Our DFT code, r²SCAN+SOC single point with density of states (12 atoms, 64 k-points, 512-point k-mesh for the density of states): 1.7 min on 16 vCPUs (AMD EPYC).", "Together these used 2.8 vCPU-hours."]}}